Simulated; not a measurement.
{"formula": "Ba2(Se2O5)(SeO3)", "space_group": "P-1", "property": "electric field gradients and quadrupole couplings", "method": {"name": "r²SCAN", "program": "dft", "known_error": "In our tests on 74 crystals, 83 quadrupole couplings of various elements lay typically 10% from the measured ones, and within 25% four times in five, though small ones can be far off."}, "notes": ["The gradients are for atoms at rest. Vzz is the tensor's principal value of largest size. A coupling is the size of eQVzz/h, for the isotope's tabulated quadrupole moment Q (Stone, IAEA, INDC(NDS)-0833, 2021). A site's number counts its element's sites in the structure's order.", "The remaining notes are on the crystal's structure and ground state.", "The gap in r²SCAN is typically 20 to 30% too narrow, by our tests."], "caution": "Some of these results are doubtful; see the notes after them.", "values": {"sites": {"Ba1": {"Vzz_1e21_V_per_m2": 7.55, "asymmetry": 0.72, "isotope": "137Ba", "quadrupole_coupling_size_MHz": 43.1, "highest_NQR_line_MHz": 23.3}, "Ba2": {"Vzz_1e21_V_per_m2": -4.96, "asymmetry": 0.99, "isotope": "137Ba", "quadrupole_coupling_size_MHz": 28.3, "highest_NQR_line_MHz": 16.3}, "Se1": {"Vzz_1e21_V_per_m2": -37.3, "asymmetry": 0.48}, "Se2": {"Vzz_1e21_V_per_m2": -38.0, "asymmetry": 0.6}, "Se3": {"Vzz_1e21_V_per_m2": -34.7, "asymmetry": 0.1}, "O1": {"Vzz_1e21_V_per_m2": 15.8, "asymmetry": 0.61, "Vzz_axis": "at 23° to its shortest bond (to Se)", "isotope": "17O", "quadrupole_coupling_size_MHz": 9.75, "highest_NQR_line_MHz": 2.75}, "O2": {"Vzz_1e21_V_per_m2": 14.0, "asymmetry": 0.19, "Vzz_axis": "towards a neighbouring Se", "isotope": "17O", "quadrupole_coupling_size_MHz": 8.65, "highest_NQR_line_MHz": 2.58}, "O3": {"Vzz_1e21_V_per_m2": 13.2, "asymmetry": 0.11, "Vzz_axis": "towards a neighbouring Se", "isotope": "17O", "quadrupole_coupling_size_MHz": 8.2, "highest_NQR_line_MHz": 2.45}, "O4": {"Vzz_1e21_V_per_m2": 13.5, "asymmetry": 0.19, "Vzz_axis": "towards a neighbouring Se", "isotope": "17O", "quadrupole_coupling_size_MHz": 8.35, "highest_NQR_line_MHz": 2.49}, "O5": {"Vzz_1e21_V_per_m2": 13.4, "asymmetry": 0.17, "Vzz_axis": "towards a neighbouring Se", "isotope": "17O", "quadrupole_coupling_size_MHz": 8.32, "highest_NQR_line_MHz": 2.48}, "O6": {"Vzz_1e21_V_per_m2": 13.6, "asymmetry": 0.22, "Vzz_axis": "towards a neighbouring Se", "isotope": "17O", "quadrupole_coupling_size_MHz": 8.45, "highest_NQR_line_MHz": 2.51}, "O7": {"Vzz_1e21_V_per_m2": 13.8, "asymmetry": 0.18, "Vzz_axis": "towards a neighbouring Se", "isotope": "17O", "quadrupole_coupling_size_MHz": 8.56, "highest_NQR_line_MHz": 2.55}, "O8": {"Vzz_1e21_V_per_m2": 13.3, "asymmetry": 0.06, "Vzz_axis": "towards a neighbouring Se", "isotope": "17O", "quadrupole_coupling_size_MHz": 8.22, "highest_NQR_line_MHz": 2.47}}}, "structure": {"cell": {"a": 5.929, "b": 9.004, "c": 9.811, "alpha": 94.48, "beta": 95.78, "gamma": 105.14}, "sites": [["Ba", "2i", 0.1732, 0.3079, 0.0262], ["Ba", "2i", 0.2625, 0.543, 0.6465], ["Se", "2i", 0.1415, 0.1563, 0.3981], ["Se", "2i", 0.3395, 0.945, 0.836], ["Se", "2i", 0.3536, 0.6794, 0.2446], ["O", "2i", -0.1061, 0.0204, 0.2919], ["O", "2i", 0.0192, 0.2875, 0.4653], ["O", "2i", 0.0724, 0.5791, 0.1798], ["O", "2i", 0.2368, 0.7575, 0.855], ["O", "2i", 0.2681, 0.0347, 0.9728], ["O", "2i", 0.3027, 0.2431, 0.2818], ["O", "2i", 0.4001, 0.6173, 0.4001], ["O", "2i", 0.509, 0.5823, 0.1491]], "relaxed_in": "r²SCAN", "starting_structure": "a guess, made by putting other elements into another crystal's structure, and relaxing or resizing it with learned potentials"}, "ground_state": {"method": "r²SCAN", "program": "dft", "energy_above_hull_meV_per_atom": 31, "magnetic_order": "none"}, "notes_on_the_results": {"notes": ["By Löwdin's projections, O1's p orbital along the axis of Vzz holds 1.34 electrons, and the two across it 1.79 each on average; O2's p orbital along the axis of Vzz holds 1.39 electrons, and the two across it 1.78 each on average; O7's p orbital along the axis of Vzz holds 1.39 electrons, and the two across it 1.79 each on average. These counts move charge from anions to cations, so they compare only between sites with like neighbours, and to about 0.03 electron. In our tests such counts followed large changes of a gradient, but not always those of about 10%.", "Where the asymmetry is near 1, Vzz's sign and axis say little.", "The remaining notes are on the crystal's structure and ground state.", "The crystal's relaxation moved far from the starting structure."]}, "run_times": {"this_property": ["r²SCAN single point with electric field gradients (26 atoms, 84 k-points): 19 s on 16 vCPUs (AMD EPYC).", "r²SCAN single point (26 atoms, 84 k-points): 28 s on 16 vCPUs (AMD EPYC).", "Together these used 13 vCPU-minutes."]}}